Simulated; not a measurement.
{"formula": "GaS", "space_group": "R3m", "property": "phonon spectrum", "method": {"name": "harmonic phonons by finite displacements in r²SCAN+rVV10", "program": "The DFT code for the forces and phonopy 4.13 for the interpolation, with our own scripts for the force constants and sums", "known_error": "In our tests of r²SCAN on insulators without moments, the highest optical frequency at Γ, without any longitudinal shift, was typically 1.3% from the measured one (91 crystals) and the entropy at 298 K 1.2% (62), with nine in ten within about 6 and 4%, but one soft polar mode was 30% too low."}, "notes": ["The force constants are from frozen waves at 8 distinct wavevectors, on a superlattice that is at least 14 Å across.", "The LO–TO splitting is from Born charges and ε∞ found by perturbation theory with r²SCAN.", "The sums over the modes are given whether or not the crystal survives to each temperature, and leave out anharmonicity and thermal expansion.", "An instability between the calculated wavevectors could be missed, as could a weak one to a uniform strain.", "The Debye temperature is that of a Debye spectrum with the same mean frequency, and can lie far from the usual one, which rests on the sound waves.", "The dispersion's lines are in the reciprocal axes of the conventional cell, and run from Γ up to the wave that doubles the primitive cell. A point with * is interpolated, which is least sure for the lowest branches, and can make a real mode imaginary. At ζ = 0 the longitudinal modes have their shift for that direction.", "Wavevectors q are in the reciprocal axes of the conventional cell.", "The remaining notes are on the crystal's structure and ground state.", "The gap in r²SCAN+rVV10 is typically 20 to 30% too narrow, by our tests."], "structure": {"cell": {"a": 3.58, "c": 23.282}, "sites": [["Ga", "3a", 0, 0, 0], ["Ga", "3a", 0, 0, 0.1047], ["S", "3a", 0, 0, 0.2874], ["S", "3a", 0, 0, 0.484]], "relaxed_in": "r²SCAN+rVV10", "starting_structure": "a calculated one from the Alexandria database"}, "values": {"has_imaginary_modes": false, "highest_frequency_cm-1": 377, "optical_frequencies_at_gamma_cm-1": [75, 75, 189, 293, 293, 296, 296, 322, 366], "frequencies_at_zone_boundary_cm-1": {"q = (0, 0, 3/2)": [23, 23, 42, 72, 72, 182, 291, 291, 298, 298, 341, 364], "q = (1/2, 0, 1/2)": [87, 88, 107, 118, 172, 226, 300, 301, 305, 316, 341, 377], "q = (0, 1/2, 1)": [89, 91, 103, 117, 174, 224, 296, 304, 308, 313, 343, 376]}, "dispersion_cm-1": {"(ζ, 0, 0)": {"ζ = 0": [0, 0, 0, 75, 75, 189, 293, 293, 296, 322, 359, 366], "ζ = 3/8*": [83, 84, 112, 114, 164, 212, 296, 297, 302, 323, 345, 375], "ζ = 3/4": [61, 72, 104, 108, 147, 193, 284, 295, 300, 334, 347, 366], "ζ = 9/8*": [42, 47, 73, 85, 106, 182, 292, 292, 298, 326, 345, 358], "ζ = 3/2": [89, 91, 103, 117, 174, 224, 296, 304, 308, 313, 343, 376]}, "(ζ, ζ, 0)": {"ζ = 0": [0, 0, 0, 75, 75, 189, 293, 293, 296, 322, 359, 366], "ζ = 1/6*": [67, 92, 110, 120, 147, 194, 284, 302, 304, 338, 341, 365], "ζ = 1/4": [87, 96, 124, 143, 164, 212, 293, 308, 312, 331, 340, 365], "ζ = 1/3*": [89, 94, 134, 153, 170, 220, 296, 301, 315, 341, 342, 360], "ζ = 1/2": [89, 91, 103, 117, 174, 224, 296, 304, 308, 313, 343, 376]}, "(0, 0, ζ)": {"ζ = 0": [0, 0, 0, 75, 75, 189, 293, 293, 296, 296, 338, 366], "ζ = 3/8*": [9, 9, 16, 74, 74, 188, 292, 292, 296, 296, 338, 366], "ζ = 3/4*": [16, 16, 29, 74, 74, 186, 292, 292, 297, 297, 340, 365], "ζ = 9/8*": [21, 21, 39, 73, 73, 183, 291, 291, 297, 297, 341, 364], "ζ = 3/2": [23, 23, 42, 72, 72, 182, 291, 291, 298, 298, 341, 364]}}, "density_of_states": {"bin_width_cm-1": 20, "percent_of_modes": [0, 1, 2, 4, 12, 9, 5, 3, 5, 3, 4, 1, 0, 0, 13, 14, 6, 9, 8]}, "mean_frequency_cm-1": 223, "mean_frequency_by_element_cm-1": {"Ga": 177, "S": 270}, "debye_temperature_of_the_mean_frequency_K": 428, "widest_gap_cm-1": 57, "branch_groups": [{"branches": 6, "range_cm-1": [0, 226], "kinetic_energy_percent": {"Ga": 72, "S": 28}}, {"branches": 6, "range_cm-1": [283, 377], "kinetic_energy_percent": {"S": 72, "Ga": 28}}], "zero_point_energy_meV_per_atom": 41.5, "vibrational_free_energy_meV_per_atom": {"50 K": 41, "100 K": 38, "200 K": 23, "298 K": -2, "600 K": -118, "1000 K": -332}, "vibrational_entropy_J_per_K_mol_atoms": {"50 K": 2.8, "100 K": 8.7, "200 K": 19.9, "298 K": 28.3, "600 K": 44.7, "1000 K": 57.2}, "isochoric_heat_capacity_J_per_K_mol_atoms": {"50 K": 5.5, "100 K": 12.2, "200 K": 19.7, "298 K": 22.3, "600 K": 24.2, "1000 K": 24.7}, "isochoric_specific_heat_at_298_K_J_per_g_K": 0.438, "mean_on_site_force_constant_N_per_m": {"Ga": 170, "S": 153}, "rms_displacement_along_one_axis_at_298_K_Å": {"Ga": 0.1, "S": 0.098}, "rms_displacement_along_one_axis_at_0_K_Å": {"Ga": 0.044, "S": 0.05}, "rms_displacement_by_axis_at_298_K_Å": {"Ga": {"c": 0.111, "perpendicular to c": 0.094}, "S": {"c": 0.113, "perpendicular to c": 0.09}}}, "measured": ["Measured on GaS (hexagonal, P63/mmc): Debye temperature 215 K.", "Measured on GaS (P63/mmc): heat capacity 46 J/(mol K) (298.15 K).", "Measured on GaS (P63/mmc): heat capacity 46 J/(mol K), or 23 J/(K·mol of atoms) (298.15 K).", "Measured on GaS (3-layer polytype, R3m): highest zone-centre phonon 358.7 cm⁻¹ (nanostructure, Raman).", "Measured on GaS (P63/mmc): standard entropy 57.1 J/(mol K) (298 K, low-temperature calorimetry).", "Measured on GaS (P63/mmc): standard entropy 13.8 cal/(mol K), or 28.9 J/(K·mol of atoms) (298 K)."], "ground_state": {"method": "r²SCAN+rVV10", "program": "dft", "energy_above_hull_meV_per_atom": 0, "magnetic_order": "none"}, "notes_on_the_results": {"notes": ["The optical frequencies at Γ are without the shift of the longitudinal modes, which takes none above the highest.", "The zone's boundary is listed only where a wave doubles the cell. The softest mode there has 69% of its kinetic energy on Ga and 31% on S, and moves the atoms mostly perpendicular to c."]}, "run_times": {"this_property": ["r²SCAN+rVV10 single point, 9 runs (4 atoms, 512 k-points): 10 to 21 s each on 4 vCPUs (AMD EPYC), summing to 2.6 min.", "r²SCAN+rVV10 single point, 48 runs: from 8 s (8 atoms, 256 k-points) to 36 s (16 atoms, 128 k-points) on 16 vCPUs, summing to 14 min.", "r²SCAN DFPT permittivity and Born charges with their ground state (4 atoms, 242 k-points, 512-point k-mesh for the density and further k-points of its own for the field's response): 40 s on 4 vCPUs (AMD EPYC).", "phonopy, phonon spectrum and thermal properties from given force constants (4 atoms): 2 s on 4 vCPUs (Intel Xeon).", "phonopy, phonon density of states from given force constants (4 atoms): 1 s on 4 vCPUs (Intel Xeon).", "phonopy, phonon dispersion from given force constants (4 atoms): 1 s on 4 vCPUs (Intel Xeon).", "Together these used 4.0 vCPU-hours."]}}